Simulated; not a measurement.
{"formula": "In3VO6", "space_group": "R-3", "property": "magnetic ground state among collinear orders", "method": {"name": "r²SCAN+U (U = 1 eV on V)", "program": "dft", "known_error": "On oxides and halides with a U in our tests, it told rightly whether a magnet has a net moment or is an antiferromagnet in 158 of 184, missed measured ordered moments by 0.3 μB on average, and gave an order to 10 of 11 that really have none. Its competing phases and elements may have used one too. Put on one zero, their energies agreed within 0.13 meV per atom in nine of ten, but about one magnetic run in fifty ended in another state."}, "notes": ["The moments are spins alone, and a site's is that within a sphere whose radius is about 0.4 of its atom's shortest bond.", "A label such as V1 counts that element's sites, in the structure's order.", "In our tests on oxides, the gap in r²SCAN with a U missed measured ones by 0.5 eV on average, and was about as often too wide as too narrow."], "caution": "Some of these results are doubtful; see the notes after them.", "values": {"magnetic_order": "ferromagnetic", "kind_of_order_is_decided_in_this_method": false, "net_moment_μB_per_formula_unit": 2.0, "magnetisation_T": 0.19, "site_moments_μB": {"V1": 1.55, "V2": 1.57}, "list_of_orders": [{"order": "parallel spins", "energy_meV_per_magnetic_atom": 0}, {"order": "spins opposed in half of the V1–V2 pairs at 5.29 Å, half at 5.49 Å and all of the V1–V1 pairs at 6.29 Å", "energy_meV_per_magnetic_atom": 0.2}, {"order": "spins opposed in half of the V1–V2 pairs at 5.29 Å, half at 5.49 Å and 1/3 of the V1–V1 pairs at 6.29 Å", "energy_meV_per_magnetic_atom": 0.4}, {"order": "spins opposed in all of the V1–V2 pairs at 5.29 Å, all at 5.49 Å and none of the V1–V1 pairs at 6.29 Å", "energy_meV_per_magnetic_atom": 0.4}]}, "structure": {"cell": {"a": 9.013, "c": 10.575}, "sites": [["In", "18f", 0.0421, 0.2676, 0.2061], ["V", "3a", 0, 0, 0], ["V", "3b", 0, 0, 0.5], ["O", "18f", 0.0246, 0.2061, 0.4023], ["O", "18f", 0.0261, 0.186, 0.8807]], "relaxed_in": "r²SCAN+U (U = 1 eV on V)", "starting_structure": "a calculated one from the Alexandria database"}, "ground_state": {"method": "r²SCAN+U", "program": "dft", "energy_above_hull_meV_per_atom": 31}, "notes_on_the_results": {"notes": ["By their coarse meshes of k-points, the list's energies can be several meV off.", "The lowest orders that were compared lie within 1 meV per magnetic atom of each other, so in this method the crystal would order only below about 10 K, if at all, unless other pairs of spins couple more strongly.", "The magnetic order is undecided, since the lowest states are too close to rank with confidence. One of them has a net moment of 1.0 μB per formula unit, and the values are for another.", "This is the lowest state found from eight collinear starts. The list's distances and energies, per V, are from rougher runs with fewer k-points, on the structure relaxed from parallel spins. With the full k-points, and relaxed only where that promised a gain, the best other state of short period lies 0.4 meV per V higher. An order that turns over less often, as with two layers up and two down, lies closer to parallel spins, at +0.2 meV per V with the full k-points, but isn't counted as the best other state. The gap depends on the order: in r²SCAN+U and on the same k-points, another state, with a net moment of 1.0 μB per formula unit, has a gap that is 0.13 eV wider. The list leaves out further states, from +0.5 up.", "The electrons with a U may settle in several states, and this is the lowest that a search found in this cell. A run that starts from free atoms' orbitals, with high parallel spins, ends instead in a metal. Before DFT's relaxation, which may have begun from a structure that a learned potential had relaxed, that lies 20 meV per atom above the lowest state that a search of the orbitals finds."]}}